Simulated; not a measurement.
{"formula": "Y3Ni2Al7", "space_group": "R-3m", "property": "electric field gradients and quadrupole couplings", "method": {"name": "r²SCAN", "program": "our DFT code", "known_error": "In our tests on 74 crystals, 83 quadrupole couplings of various elements lay typically 10% from the measured ones, and within 25% four times in five, though small ones can be far off."}, "notes": ["The gradients are for atoms at rest. Vzz is the tensor's principal value of largest size. A coupling is the size of eQVzz/h, for the isotope's tabulated quadrupole moment Q (Stone, IAEA, INDC(NDS)-0833, 2021). A site's number counts its element's sites in the structure's order.", "The gradient at Ni is less sure than the known error says. In our repeats of gradients over 0.3 × 10²¹ V/m² that passed our other checks, our DFT code's and VASP's sizes differed by over a quarter at 17 of 48 sites of Ni and 12 of 44 of Ir, against 4% of all others."], "caution": "Some of these results are doubtful; see the notes after them.", "structure": {"cell": {"a": 5.431, "c": 25.285}, "sites": [["Y", "3a", 0, 0, 0], ["Y", "6c", 0, 0, 0.1437], ["Ni", "6c", 0, 0, 0.3351], ["Al", "3b", 0, 0, 0.5], ["Al", "18h", 0.1644, 0.8356, 0.2584]], "relaxed_in": "r²SCAN", "starting_structure": "a calculated one from the Alexandria database"}, "values": {"sites": {"Y1": {"Vzz_1e21_V_per_m2": 4.92, "asymmetry": 0.0}, "Y2": {"Vzz_1e21_V_per_m2": -1.01, "asymmetry": 0.0}, "Ni": {"Vzz_1e21_V_per_m2": 1.04, "asymmetry": 0.0, "isotope": "61Ni", "quadrupole_coupling_size_MHz": 4.08, "highest_NQR_line_MHz": 2.04}, "Al1": {"Vzz_1e21_V_per_m2": 1.57, "asymmetry": 0.0, "Vzz_axis": "along c", "isotope": "27Al", "quadrupole_coupling_size_MHz": 5.55, "highest_NQR_line_MHz": 1.67}, "Al2": {"Vzz_1e21_V_per_m2": -1.09, "asymmetry": 0.01, "Vzz_axis": "at 28° to its shortest bond (to Ni)", "isotope": "27Al", "quadrupole_coupling_size_MHz": 3.86, "highest_NQR_line_MHz": 1.16}}}, "ground_state": {"method": "r²SCAN", "program": "our DFT code", "energy_above_hull_meV_per_atom": 17, "magnetic_order": "none"}, "notes_on_the_results": {"notes": ["By Löwdin's projections, Al1's p orbital along the axis of Vzz holds 0.64 electrons, and the two across it 0.83 each on average; Al2's p orbital along the axis of Vzz holds 0.88 electrons, and the two across it 0.77 each on average. These counts move charge from anions to cations, so they compare only between sites with like neighbours, and to about 0.03 electron. In our tests an imbalance of under 0.2 electron followed the gradient poorly.", "At Y1, Y2 and Ni, a coarser mesh of k-points may change the gradient by up to a quarter, or by 0.04 × 10²¹ V/m² where it is small."]}, "run_times": {"this_property": ["Our DFT code, r²SCAN single point with electric field gradients (12 atoms, 864 k-points): 11 s on 16 vCPUs (AMD EPYC).", "Our DFT code, r²SCAN single point with electric field gradients (12 atoms, 500 k-points): 15 s on 4 vCPUs (AMD EPYC).", "Our DFT code, r²SCAN single point (12 atoms, 500 k-points): 19 s on 4 vCPUs (AMD EPYC).", "Together these used 5.2 vCPU-minutes."]}}